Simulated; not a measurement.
{"formula": "MoCr2MnB4", "space_group": "Pmm2", "property": "orbital make-up of the electronic states", "method": {"name": "r²SCAN, with Löwdin's projections of the states", "program": "our DFT code", "known_error": "In our tests on 61 crystals, our DFT code and VASP agreed within 0.05 eV on a centre and 1 point on a share nine times in ten, but another choice of orbitals often changes a share by 10 to 60% of itself, and typically moves a centre by 0.1 eV, or by 0.3 for an early metal's d and 0.7 for a metal's p."}, "notes": ["Our DFT code projects the states on free atoms' orbitals, made orthogonal by Löwdin's method, and our own script averages over energy, so counts and shares are approximate.", "A shell's centre is the mean energy of the middle 80% of its filled states, over all its element's atoms, and its marks are the means around their 10% and 90% points. Its count includes its share of the bonds, so a formally empty shell has one too.", "Energies are from the Fermi level, and states are counted down to −12 eV, or −17 for Mo 4d, Cr 3d and B 2p. A shell may have gaps between its marks, so its centre is a mean and needn't be a level. Weight in a distant band can pull a mark far out, and the centre too.", "Densities of states are of both spins, and are converged to about 5%, except beside narrow peaks and in dips. Those at the Fermi level are averaged over about 0.1 eV, so beside a steep edge they take in its tail.", "The rest of the states lies in shells that aren't named, such as most elements' outer s, or in no orbital, as between the atoms. Most metals' empty p shells aren't projected on, so their neighbours' counts and shares take in part of that weight.", "The remaining notes are on the crystal's structure and ground state.", "r²SCAN puts the magnetic metals Cr, Fe and Co too low in energy beside many of their compounds, so one that has been made can seem unstable, most of all where that element is among its competing phases.", "r²SCAN can give a metal moments that are too large, or that the real one lacks, and can choose the wrong order."], "structure": {"cell": {"a": 2.962, "b": 3.008, "c": 8.006}, "sites": [["Mo", "1a", 0, 0, 0], ["Cr", "1b", 0, 0.5, 0.4976], ["Cr", "1c", 0.5, 0, 0.7027], ["Mn", "1d", 0.5, 0.5, 0.2201], ["B", "1a", 0, 0, 0.2964], ["B", "1b", 0, 0.5, 0.7779], ["B", "1c", 0.5, 0, 0.4227], ["B", "1d", 0.5, 0.5, 0.9048]], "relaxed_in": "r²SCAN", "starting_structure": "a calculated one, made by putting other elements into a structure from the Materials Project or the Crystallography Open Database and relaxing it with the learned potential PET-OMat"}, "values": {"filled_shells": {"Mo 4d": {"electrons_per_atom": 5.2, "centre_eV": -3.63, "lower_mark_eV": -7.7, "upper_mark_eV": -0.7}, "Cr 3d": {"electrons_per_atom": 5.1, "centre_eV": -2.77, "lower_mark_eV": -6.3, "upper_mark_eV": -0.5}, "Mn 3d": {"electrons_per_atom": 5.7, "centre_eV": -2.79, "lower_mark_eV": -5.6, "upper_mark_eV": -0.7}, "B 2p": {"electrons_per_atom": 2.5, "centre_eV": -5.23, "lower_mark_eV": -9.6, "upper_mark_eV": -2.5}}, "states_at_the_fermi_level_per_eV_per_atom": 0.49, "mean_states_per_eV_per_atom_in_ranges_from_the_fermi_level": {"−1.5 to 0 eV": 0.48, "−0.3 to 0 eV": 0.49, "0 to 0.3 eV": 0.48, "0 to 1.5 eV": 0.67}, "shares_at_the_fermi_level_percent": {"Cr 3d": 59, "Mo 4d": 17, "Mn 3d": 14, "B 2p": 7, "the rest": 2}, "states_at_the_fermi_level_per_eV_per_atom_of_its_element": {"Mo 4d": 0.67, "Cr 3d": 1.15, "Mn 3d": 0.55, "B 2p": 0.072}}, "ground_state": {"method": "r²SCAN", "program": "our DFT code", "energy_above_hull_meV_per_atom": 35, "magnetic_order": "antiferromagnetic"}, "notes_on_the_results": {"notes": ["Within 1.5 eV of the Fermi level the density of states, per eV and atom and averaged over about 0.1 eV, is highest (1.03) at +1.10 eV. Within 1.5 eV of the Fermi level it is lowest (0.37) at −0.60 eV."]}, "run_times": {"this_property": ["Our DFT code, r²SCAN single point with density of states (16 atoms, 360 k-points, 1,936-point k-mesh for the density of states, spin-polarised): 2.6 min on 16 vCPUs (AMD EPYC)."]}}